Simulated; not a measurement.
{"formula": "Na4HgP2", "space_group": "R-3m", "property": "point defect", "of": {"defect": "P on Hg's site"}, "method": {"name": "r²SCAN+rVV10 supercell at one k-point, searched from several starting structures in PBEsol, corrected for its size, and set against HSE06's band edges", "program": "VASP 6.6.1, with our DFT code for the band edges and the permittivity, and pydefect 0.10.1 for the correction"}, "notes": ["Charges from +3 to −1 were calculated, in a supercell of 56 atoms whose images lie 9.9 Å apart. There, at one mean-value k-point, away from Γ, VASP relaxed 13 defect structures with PBEsol, and then, with r²SCAN+rVV10, the best at each charge that the defect held. A relaxation stops, often at its first step in the second functional, once it is predicted to gain under 4 meV more in the first or 8 meV in the second, and that gain is counted. One that runs out of steps may have up to 50 meV left. The size correction (after Kumagai and Oba) uses a static permittivity of 6.9 to 11.9 by axis.", "Only the nearest neighbours are listed, so longer bonds may be left out.", "The remaining notes are on the crystal's structure and ground state.", "Without spin–orbit coupling, a narrow gap in r²SCAN+rVV10 of a compound of Sb, Te, Hg or Tl can be too wide as well as too narrow."], "values": {"host_band_gap_eV": 1.58, "stable_charges": [1, 0, -1], "transition_levels": [{"charges": "+1/0", "above_valence_band_eV": 0.45, "below_conduction_band_eV": 1.13}, {"charges": "0/-1", "above_valence_band_eV": 1.42, "below_conduction_band_eV": 0.16}], "formation_energy_with_fermi_level_at_valence_band_top_eV": {"+1": 0.4, "0": 0.85, "-1": 2.27}, "formation_energy_with_fermi_level_in_mid_gap_eV": 0.85, "growth_for_these_energies": {"favours_the_defect": "most", "chemical_potentials_from_elements_at_0_K_eV": {"P": -0.63, "Hg": -0.26}, "in_equilibrium_with": ["solid Na₅P₄ (structure by analogy)", "solid Na₃P from the Materials Project"]}, "opposite_growth": {"chemical_potentials_from_elements_at_0_K_eV": {"P": -0.71, "Hg": -0.2}, "in_equilibrium_with": ["solid NaHg₂ from the Materials Project", "solid Na₃P from the Materials Project"], "adds_to_formation_energy_eV": 0.13}, "unpaired_electrons": {"+1": 0, "0": 1, "-1": 0}, "capture_of_a_carrier": {"charge_before": 1, "captures": "electron", "zero_phonon_line_eV": 1.13, "relaxation_energy_eV": 0.49, "mean_phonon_energy_meV": 36, "huang_rhys_factor": 13.7, "classical_barrier_to_nonradiative_capture_eV": 0.21, "emission_peak_if_radiative_eV": 0.64, "emission_width_at_300_K_eV": 0.4}}, "structure": {"cell": {"a": 4.949, "c": 25.442}, "sites": [["Na", "6c", 0, 0, 0.2066], ["Na", "6c", 0, 0, 0.4019], ["Hg", "3a", 0, 0, 0], ["P", "6c", 0, 0, 0.0937]], "relaxed_in": "r²SCAN+rVV10", "starting_structure": "a measured one from the Crystallography Open Database"}, "ground_state": {"method": "r²SCAN+rVV10", "program": "our DFT code", "energy_above_hull_meV_per_atom": 0, "magnetic_order": "none"}, "notes_on_the_results": {"notes": ["Aligned by the mean electrostatic potential, HSE06's valence-band top lies 0.25 eV below r²SCAN+rVV10's, and its conduction-band bottom 0.16 eV above r²SCAN+rVV10's, whose gap is 1.17 eV with the supercell's settings. These values leave out spin–orbit coupling, which narrows the ground state's gap by 0.06 eV. Unless it is said below, a deep level stays put while those edges move, so its depth changes by that edge's shift.", "At a charge of +1, it has 2 P at 2.09 Å, where Hg had 2 P at 2.38 Å, and lies 0.8 Å off the site. At a charge of 0, with one unpaired electron and 49% of the atoms' spin on one P, it has 2 P at 2.19 Å, where Hg had 2 P at 2.38 Å, and lies 0.9 Å off the site. At a charge of −1, it has 2 P at 2.26 Å and 1 Na at 2.70 Å, where Hg had 2 P at 2.38 Å, and lies 1.0 Å off the site.", "At a charge of +1 the defect can capture an electron from the conduction-band bottom, which frees 1.13 eV. The atoms then move, by 4.2 amu^½ Å in mass-weighted distance, and give 0.49 eV to phonons, so the emission peaks at 0.64 eV. Of that relaxation, 0.15 eV is the correction for the cell's size, mostly for the ions' polarisation beyond it. The motion and its forces are only those within the cell. By the forces that set off that motion, the phonons' mean energy is 36 meV, and so the Huang–Rhys factor is 14. That makes the band 0.31 eV wide at half its height in the cold, and 0.40 eV at 300 K. The two states' parabolas cross 0.21 eV up, which is the classical barrier to capture without light. Any error in HSE06's gap passes into these energies. Stiff modes rule the phonons' mean energy, so the Huang–Rhys factor is a lower bound. In our tests in GaN, this method's emission peaks were 0.15 to 0.9 eV too low."], "on_the_method": {"known_error": "This sort of defect wasn't checked systematically, but donors' levels deeper than 0.1 eV were 0.4 eV from measured ones on average, and anion vacancies' 0.6 eV; formation energies were 0.5 eV off for Schottky and Frenkel pairs, nearly all in halides, and a like calculation of neutral oxygen vacancies was 0.8 eV off."}}, "run_times": {"this_property": ["Our DFT code, r²SCAN single point, 2 runs (7 atoms): 5 s (50 k-points) and 8 s (256 k-points) on 4 vCPUs (AMD EPYC).", "Our DFT code, r²SCAN single point with band energies, 4 runs (7 atoms, 50 k-points): from 6 s (bands at 19 k-points) to 8 s (bands at 56 k-points) on 4 vCPUs (AMD EPYC), summing to 28 s.", "Our DFT code, HSE06 single point with band energies (7 atoms, 108 k-points, bands at 3 k-points): 36 s on 16 vCPUs (Intel Xeon).", "Our DFT code, r²SCAN single point with band energies (7 atoms, 108 k-points, bands at 4 k-points): 7 s on 4 vCPUs (Intel Xeon).", "Our DFT code, r²SCAN DFPT Γ-point phonons, permittivity and Born charges with their ground state (7 atoms, 108 k-points, further k-points of its own for the field's response): 50 s on 16 vCPUs (Intel Xeon).", "pydefect, finite-size charge corrections, 13 runs: 2 to 3 s each on 4 vCPUs (AMD EPYC), summing to 27 s.", "Its runs, timed or not, include those on the perfect crystal, and any on an element, but not those behind its hull of competing phases."]}}